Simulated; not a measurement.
{"formula": "Na2MnN2", "space_group": "Ibam", "property": "refractive index and optical absorption", "method": {"name": "r²SCAN by independent particles, moved to HSE06's gap, without excitons, local fields, phonons or spin–orbit coupling", "program": "dft", "known_error": "We have no test on magnets, and in our tests on 54 other crystals with direct gaps over 1.2 eV, it missed the refractive index measured below the gap by 3% on average."}, "notes": ["In a magnet one shift for all transitions is crude, and those within an ion's own shell, which colour many such crystals, are missing.", "The onsets share the error of HSE06's gap. In our tests on 44 magnetic insulators of 3d metals, HSE06 missed the measured gap, mostly an edge of absorption, by 0.7 eV on average, and was usually too wide.", "The remaining notes are on the crystal's structure and ground state.", "r²SCAN can choose the wrong magnetic order, or give one to a crystal that really has none."], "caution": "Some of these results are doubtful; see the notes after them.", "structure": {"cell": {"a": 5.477, "b": 9.533, "c": 4.973}, "sites": [["Na", "8j", 0.1201, 0.3431, 0], ["Mn", "4a", 0, 0, 0.25], ["N", "8j", 0.1819, 0.096, 0]], "relaxed_in": "r²SCAN", "starting_structure": "a calculated one from the Alexandria database"}, "values": {"refractive_index_at_long_wavelengths": 2.33, "electronic_permittivity": 5.41, "refractive_index_at_589_nm": 2.52, "refractive_index_at_589_nm_by_polarisation": {"along a": 2.25, "along b": 2.14, "along c": 3.07}, "birefringence_at_long_wavelengths": 0.784, "birefringence_at_589_nm": 0.929, "abbe_number": null, "onset_of_direct_absorption_at_1_per_μm_eV": 2.63, "onset_above_band_gap_eV": 0.64, "onset_of_direct_absorption_at_10_per_μm_eV": 2.81, "direct_absorption_at_589_nm_per_μm": 0, "efficiency_of_an_ideal_solar_cell_0.5_μm_thick_by_direct_absorption_percent": 7.3}, "ground_state": {"method": "r²SCAN", "program": "dft", "energy_above_hull_meV_per_atom": 0, "magnetic_order": "antiferromagnetic"}, "notes_on_the_results": {"notes": ["Every transition is moved up by 1.29 eV, which makes the least direct gap 2.59 eV, as in HSE06. The band gap in HSE06 is 1.99 eV, and without phonons nothing is absorbed between the two.", "The transition across r²SCAN's least direct gap is weak: its Kane energy 2|p|²/m is 0.03 eV, as a mean over polarisations (0.03 along a, 0.06 along b and 0.00 along c). The first transition at that point whose mean Kane energy is 1 eV or more lies 1.46 eV higher.", "Some polarisation reaches 1 per μm at 2.59 eV, and at 2.75 eV all of them do, a spread of 0.16 eV. By axis, it is first reached at 2.62 eV along a, 2.60 eV along b and 2.75 eV along c.", "Up to 10 eV, the mean ε₂, smoothed by 0.1 eV, has 5 peaks, of which the lowest in energy and the most prominent are 2.1 at 2.9 eV, 11 at 4.1 eV, 9.9 at 4.8 eV and 6.3 at 8.3 eV.", "The mean index rises by 0.2528 from 656 to 486 nm, for an Abbe number of 6.0, which doesn't count, since the crystal absorbs at or near those wavelengths.", "Sunlight (AM1.5G) offers 14.9 mA/cm² above the band gap of 1.99 eV, of which a film 500 nm thick on a mirror, with no reflection at its front, absorbs 4.8 by direct transitions. With only the radiative loss of a perfect absorber with that gap, a film's efficiency would be 7.3%. With so indirect a gap a real film also absorbs with a phonon's help, as silicon does, and could be far more efficient.", "The order of its spins splits polarisations that the given structure makes alike, so the spread of the onsets is unsure, and the birefringence may owe something to that order.", "The remaining notes are on the crystal's structure and ground state.", "Without a U, the gap in r²SCAN of a compound with moments on an open d shell can be several times too narrow."]}, "run_times": {"this_property": ["HSE06 single point with band energies (20 atoms, 30 k-points, bands at 6 k-points, spin-polarised): 64 s on 16 vCPUs (AMD EPYC).", "r²SCAN single point with independent-particle optics (20 atoms, 192 k-points, 164 bands, k·p interpolation between the k-points, spin-polarised): 72 s on 16 vCPUs (AMD EPYC).", "r²SCAN single point with independent-particle optics (20 atoms, 192 k-points, 1 k-point for the optics, 46 empty bands, spin-polarised): 57 s on 16 vCPUs (AMD EPYC).", "Together these used 51 vCPU-minutes."]}}